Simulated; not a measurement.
{"formula": "Zn3BeTe4", "space_group": "I-42m", "property": "point defect", "of": {"defect": "Al on Zn's site", "site": ["Zn", "4d", 0, 0.5, 0.25]}, "method": {"name": "DD-RSH-CAM supercell at one k-point, with the atoms held where r²SCAN+rVV10 left them after a search in PBEsol, and corrected for its size", "program": "VASP 6.6.1, with our DFT code for the band gap and the permittivities, and pydefect 0.10.1 for the correction", "known_error": "Seventeen donors' levels were 0.19 eV from measured ones on average, but the six deeper than 0.1 eV were 0.4 off and the worst 1.7."}, "notes": ["Charges from +1 to −3 were calculated, in a supercell of 48 atoms whose images lie 11.2 Å apart. There, at one mean-value k-point, away from Γ, VASP relaxed 18 defect structures with PBEsol, and then, with r²SCAN+rVV10, the best at each charge that the defect held. A relaxation stops, often at its first step in the second functional, once it is predicted to gain under 4 meV more in the first or 8 meV in the second, and that gain is counted. One that runs out of steps may have up to 50 meV left. The size correction (after Kumagai and Oba) uses a static permittivity of 9.8 to 9.9 by axis. Of two sites it is on the one that is lowest at a charge of +1, by 0.04 eV in PBEsol. Its other charges were started only there, and on another site its levels may differ.", "VASP then ran DD-RSH-CAM on six of the defect's structures and on the perfect cell, with the atoms held. Those are the states that were stable in r²SCAN or might become so, and the hybrid hasn't tested any other charge. The valence-band top is the perfect cell's highest level, moved by r²SCAN's step from its k-point to the true top, and the gap of 3.1 eV is DD-RSH-CAM's by our DFT code. These values leave out spin–orbit coupling, which narrows the ground state's gap by 0.27 eV. DD-RSH-CAM's share of exact exchange falls from 100% at short range to 13% at long range, which is the inverse of the crystal's electronic permittivity, and is half way between at 0.4 Å.", "This Al has its usual valence at a charge of +1, so at −3 the last electrons may be trapped on the host's atoms beside it. Only the nearest neighbours are listed, so longer bonds may be left out.", "The remaining notes are on the crystal's structure and ground state.", "The gap in r²SCAN+rVV10 is typically 20 to 30% too narrow, by our tests.", "With spin–orbit coupling a gap in r²SCAN+rVV10 is usually too narrow, so it needn't be nearer the real one than the gap without."], "caution": "Some of these results are doubtful; see the notes after them.", "values": {"host_band_gap_eV": 3.15, "stable_charges": [1, -1, -3], "transition_levels": [{"charges": "+1/-1", "above_valence_band_eV": 2.48, "below_conduction_band_eV": 0.66}, {"charges": "-1/-3", "above_valence_band_eV": 3.09, "below_conduction_band_eV": 0.06}]}, "structure": {"cell": {"a": 5.972, "c": 11.918}, "sites": [["Zn", "2a", 0, 0, 0], ["Zn", "4d", 0, 0.5, 0.25], ["Be", "2b", 0, 0, 0.5], ["Te", "8i", 0.2368, 0.2368, 0.3802]], "relaxed_in": "r²SCAN+rVV10", "starting_structure": "a calculated one from the Alexandria database"}, "ground_state": {"method": "r²SCAN+rVV10", "program": "our DFT code", "energy_above_hull_meV_per_atom": 6, "magnetic_order": "none"}, "notes_on_the_results": {"notes": ["As the Fermi level rises through the gap, the defect's charge goes from +1 to −1, then −3. (+1/−1) lies 2.48 eV above the valence-band top and 0.66 eV below the conduction-band bottom. It takes more than one electron at once (negative U), and there the charge 0 lies 0.22 eV higher. (−1/−3) lies 3.09 eV above the valence-band top and 0.06 eV below the conduction-band bottom. It takes more than one electron at once (negative U), and there the charge −2 lies 0.35 eV higher.", "Counting from the valence-band top, the study from r²SCAN+rVV10's energies, in HSE06's gap of 2.8 eV, has (+1/−1) at 2.27 eV; (−1/−3) at 2.68 eV. That puts (+1/−1) 0.51 eV and (−1/−3) 0.11 eV below HSE06's conduction-band bottom.", "At a charge of +1, it has 4 Te at 2.64 Å, where Zn had 4 Te at 2.62 Å. At a charge of −1, it has 3 Te at 2.73 to 2.79 Å, 2 Zn at 2.78 to 2.85 Å and 1 Be at 3.05 Å, where Zn had 4 Te at 2.62 Å (of which 1 Te is now 4.23 Å away), and lies 1.8 Å off the site. At a charge of −3, it has 2 Zn at 2.44 to 2.47 Å and 4 Te at 2.74 to 2.91 Å, where Zn had 4 Te at 2.62 Å, and lies 0.7 Å off the site, and 2 Zn atoms have moved 1.6 to 1.7 Å towards the defect's site.", "That near the conduction-band bottom, and at so high a charge, (−1/−3) may not lie in the gap at all, given the error of the correction for the cell's size."]}, "run_times": {"this_property": ["Our DFT code, r²SCAN DFPT permittivity and Born charges with their ground state (8 atoms, 75 k-points, 7×7×7 k-mesh for the density and further k-points of its own for the field's response): 2.1 min on 4 vCPUs (AMD EPYC).", "Our DFT code, RPA@r²SCAN dielectric matrix at one q-point with its ground state (8 atoms, 4 k-points, 886 empty bands, 150 eV screening cutoff): 19 s on 16 vCPUs (AMD EPYC).", "Our DFT code, DD-RSH-CAM single point (8 atoms, 75 k-points): 43 s on 16 vCPUs (AMD EPYC).", "Our DFT code, DD-RSH-CAM's screened stand-in single point with band energies (8 atoms, 75 k-points, bands at 4 k-points): 1.8 min on 16 vCPUs (AMD EPYC).", "Our DFT code, r²SCAN single point, 2 runs (8 atoms): 8 s (200 k-points) and 13 s (75 k-points) on 4 vCPUs.", "Our DFT code, r²SCAN single point with band energies, 2 runs (8 atoms, 75 k-points): 8 s (bands at 25 k-points) and 21 s (bands at 49 k-points) on 4 vCPUs.", "Our DFT code, HSE06 single point with band energies (8 atoms, 75 k-points, bands at 4 k-points): 79 s on 16 vCPUs (AMD EPYC).", "Our DFT code, r²SCAN single point with band energies (8 atoms, 5×5×5 k-mesh, bands at 4 k-points): 10 s on 4 vCPUs (AMD EPYC).", "Our DFT code, r²SCAN DFPT Γ-point phonons, permittivity and Born charges with their ground state (8 atoms, 75 k-points, 7×7×7 k-mesh for the density and further k-points of its own for the field's response): 51 s on 16 vCPUs (AMD EPYC).", "pydefect, finite-size charge corrections, 28 runs: 2 to 3 s each on 4 vCPUs (AMD EPYC), summing to 59 s.", "Its runs, timed or not, include those on the perfect crystal, and the semilocal search for the defect's structures."]}}